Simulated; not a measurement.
{"formula": "La2Ru2Ge", "space_group": "C2/c", "property": "plasma frequency and Fermi velocity", "method": {"name": "r²SCAN", "program": "The DFT code and BoltzTraP2 26.3.1", "known_error": "In our tests on 28 metals, its plasma frequencies missed the measured ones by 13% in the median and were mostly too high, most of all in the magnets Fe and FeSn, at 1.7 and 2.6 times the measured."}, "notes": ["BoltzTraP2 interpolated the bands from 690 irreducible k-points. The sums over the Fermi surface are at 300 K, without spin–orbit coupling. The plasma frequency is Drude's, unscreened. All electrons are taken to have one mean free path λ, which isn't calculated. Correlations that make electrons heavier are left out."], "values": {"plasma_frequency_eV": 1.48, "rms_fermi_velocity_1e5_m_per_s": 2.36, "resistivity_times_mean_free_path_1e-16_ohm_m2": 60.2, "lowest_plasma_frequency_eV": 1.42, "highest_plasma_frequency_eV": 1.55, "resistivity_times_mean_free_path_along_best_axis_1e-16_ohm_m2": 53.3, "resistivity_times_mean_free_path_along_worst_axis_1e-16_ohm_m2": 65.8}, "structure": {"cell": {"a": 9.968, "b": 5.74, "c": 7.986, "beta": 106.85}, "sites": [["La", "8f", 0.1438, 0.1525, 0.1439], ["Ru", "8f", 0.135, 0.3469, 0.5194], ["Ge", "4e", 0, 0.6033, 0.25]], "relaxed_in": "r²SCAN", "starting_structure": "a calculated one from the Alexandria database"}, "ground_state": {"method": "r²SCAN", "program": "dft", "energy_above_hull_meV_per_atom": 47, "magnetic_order": "none"}, "notes_on_the_results": {"notes": ["The plasma frequency is 1.55 eV along [10−1], 1.45 along b and 1.42 at 12° from [101], with a root mean square of 1.48. On their own k-mesh, these sums have 0.33 states per eV and atom at the Fermi level.", "The resistivity times λ is 53.3 × 10⁻¹⁶ Ω m² at 3° from the normal to the ab plane, 62.9 along b and 65.8 at 3° from a, with a harmonic mean of 60.2."]}, "run_times": {"this_property": ["r²SCAN single point with band energies, 5 runs (10 atoms, 200 k-points): from 11 s (bands at 93 k-points) to 33 s (bands at 320 k-points) on 16 vCPUs (AMD EPYC), summing to 2.2 min.", "BoltzTraP2, band interpolation and Boltzmann transport, 3 runs (10 atoms): from 4 s (6 bands, 93 irreducible k-points) to 6 s (7 bands, 690 irreducible k-points) on 4 vCPUs (AMD EPYC), summing to 14 s.", "Together these used 36 vCPU-minutes."]}}